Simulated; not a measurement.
{"formula": "LaYCu2", "space_group": "Amm2", "property": "optical response and colour of a metal", "method": {"name": "r²SCAN", "program": "dft", "known_error": "In our tests on 21 metals, its reflectance near 633 nm missed the measured one by 4 percentage points in the median, but by 19 to 28 in copper, TiN and AuAl₂, and in an earlier test by 38 in VN."}, "notes": ["The spectrum is that of independent particles, without local fields or spin–orbit coupling. The free electrons' damping isn't calculated, but taken as 0.1 eV. The transitions between bands are smeared by 0.1 eV, and their lifetimes, which would smooth peaks and dips, are left out.", "A reflectance is a flat surface's at normal incidence, and the colour is that of its mirror reflection in daylight. They and ε are means over polarisations. The film is free-standing and has that mean ε, and the sunlight is AM1.5G. The sphere is far smaller than the wavelength, and a value for a range is a mean over photon energy. The dip is the lowest clear local minimum from 390 to 750 nm, and its place is only rough.", "r²SCAN puts the filled d bands of Cu too high, so any transitions from them begin too low, in a true metal by some tenths of an eV. r²SCAN misplaces the f levels of La, so the transitions from or to them are unreliable.", "The lowest plasmon is taken as the first energy at which ε₁ rises through zero with an ε₂ under 2, or under 5 if that zero is sharp. The strongest peak of energy loss can lie far higher. Over 8 eV ε₁ often grazes zero, so the plasmon can be many eV wide, and another zero could have counted. Its energy hasn't been tested against measurement."], "caution": "The crystal's structure or ground state is in some doubt; see the notes after the results.", "structure": {"cell": {"a": 4.552, "b": 3.885, "c": 10.526}, "sites": [["La", "2a", 0, 0, 0], ["Y", "2b", 0.5, 0, 0.2786], ["Cu", "2a", 0, 0, 0.7117], ["Cu", "2b", 0.5, 0, 0.5777]], "relaxed_in": "r²SCAN", "starting_structure": "a calculated one from the Alexandria database"}, "values": {"unscreened_plasma_energy_of_free_electrons_eV": 3.29, "least_unscreened_plasma_energy_over_polarisations_eV": 2.9, "polarisation_of_plasmon_and_onset": "along b", "lowest_plasmon_eV": 11.94, "interband_onset_eV": null, "reflectance_percent": {"450 nm": 45, "550 nm": 52, "633 nm": 61, "650 nm": 62}, "permittivity_at_633_nm": {"ε1": -7.7, "ε2": 12}, "dip_in_reflectance": {"wavelength_nm": 400, "reflectance_percent": 38}, "interband_ε2": {"0.5 eV": 103, "0.75 eV": 52, "1 eV": 40, "1.25 eV": 32, "1.5 eV": 23, "2 eV": 12, "3 eV": 7.6, "5 eV": 5.5}, "plasmonic_quality_−ε1/ε2_at_633_nm": 0.63, "colour_CIELAB": {"L*": 78, "a*": 2, "b*": 8, "C*": 9}, "sunlight_absorbed_by_an_opaque_piece_percent": 38, "daylight_through_a_10_nm_film_percent": 38, "width_of_hyperbolic_range_eV": 0.0, "absorption_of_a_small_sphere_in_water_um2_per_um3": {"400 to 700 nm": 26, "700 to 1350 nm": 5.3}, "mean_interband_ε2_from_800_to_2500_nm": 45}, "ground_state": {"method": "r²SCAN", "program": "dft", "energy_above_hull_meV_per_atom": 32, "magnetic_order": "none"}, "notes_on_the_results": {"notes": ["The free electrons' plasma energy is 3.29 eV (3.3 along a, 3.6 along b and 2.9 along c). The plasmon is given for light polarised along b, where the crystal conducts best. That polarisation's ε₁ first rises through zero at 3.09 eV, but with an ε₂ of 6.5 that is too damped to count as a plasmon. The lowest zero that is sharp, or has little loss, is the plasmon at 11.94 eV.", "Up to 8 eV, the mean ε₂ of the transitions between bands has a local peak of 10 at 3.7 eV. For light polarised along b, the ε₂ of the transitions between bands is already over 1 at 0.3 eV, the lowest energy that is looked at, so no onset is given. A clear window, in which it stays under 1 just above the plasmon, is looked for only where the plasmon lies under 5 eV.", "At 633 nm, by axis, ε is −4.3 + 9.4i along a, −9.5 + 13i along b and −9.3 + 15i along c. Depending on the polarisation, it reflects 53% along a, 65% along b and 64% along c, a contrast of 12 points.", "The absorption of a small sphere of it in water has no strong, clear peak between 0.5 and 5 eV, but rises to 101 μm² per μm³ by 5 eV. The sphere's plasmon needs ε₁ near −3.5 and a small ε₂.", "From 2.24 eV to 3.84 eV, ε₁ is negative for one polarisation and positive for another, and that is the widest of several such stretches. But to count as hyperbolic it has to be larger in size than ε₂ in both, and no such range is 0.05 eV wide. Within that stretch it comes nearest at 3.06 eV, where ε is 2.1 + 7.5i along a, −0.24 + 6.4i along b and −2.5 + 9.1i along c.", "The remaining notes are on the crystal's structure and ground state.", "Learned potentials relaxed some other structures of this formula and put them higher, and DFT didn't calculate them, so one may still be lower."]}, "run_times": {"this_property": ["r²SCAN single point with independent-particle optics (4 atoms, 640 k-points, 320-point k-mesh for the optics, 75 bands, k·p interpolation between the k-points): 60 s on 4 vCPUs (AMD EPYC)."]}}